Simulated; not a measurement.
{"formula": "Cs2Cu2TiS4", "space_group": "P4_2/mcm", "property": "electric field gradients and quadrupole couplings", "method": {"name": "r²SCAN+rVV10", "program": "dft", "known_error": "In our tests on 74 crystals, 83 quadrupole couplings of various elements lay typically 10% from the measured ones, and within 25% four times in five, though small ones can be far off."}, "notes": ["The gradients are for atoms at rest. Vzz is the tensor's principal value of largest size. A coupling is the size of eQVzz/h, for the isotope's tabulated quadrupole moment Q (Stone, IAEA, INDC(NDS)-0833, 2021).", "The remaining notes are on the crystal's structure and ground state.", "r²SCAN+rVV10 puts Cu's and Ag's filled d levels too high, so such a compound's gap is typically 0.6 to 1.1 eV too narrow, and can close."], "structure": {"cell": {"a": 5.616, "c": 13.784}, "sites": [["Cs", "4i", 0.2608, 0.2608, 0], ["Cu", "4e", 0, 0.5, 0.25], ["Ti", "2b", 0, 0, 0.25], ["S", "8o", 0.2388, 0.2388, 0.3408]], "relaxed_in": "r²SCAN+rVV10", "starting_structure": "a calculated one from the Open Quantum Materials Database"}, "values": {"sites": {"Cs": {"Vzz_1e21_V_per_m2": -7.14, "asymmetry": 0.37, "isotope": "133Cs", "quadrupole_coupling_size_MHz": 0.592, "highest_NQR_line_MHz": 0.125}, "Cu": {"Vzz_1e21_V_per_m2": 1.88, "asymmetry": 0.37, "Vzz_axis": "along c", "isotope": "63Cu", "quadrupole_coupling_size_MHz": 10.0, "highest_NQR_line_MHz": 5.13}, "Ti": {"Vzz_1e21_V_per_m2": 1.5, "asymmetry": 0.0, "isotope": "49Ti", "quadrupole_coupling_size_MHz": 8.95, "highest_NQR_line_MHz": 1.92}, "S": {"Vzz_1e21_V_per_m2": 5.14, "asymmetry": 0.51, "isotope": "33S", "quadrupole_coupling_size_MHz": 8.62, "highest_NQR_line_MHz": 4.49}}}, "ground_state": {"method": "r²SCAN+rVV10", "program": "dft", "energy_above_hull_meV_per_atom": 0, "magnetic_order": "none"}, "notes_on_the_results": {"notes": ["By Löwdin's projections, Cu's d orbitals hold 9.74 electrons, and dxy + dx²−y² − (dxz + dyz)/2 − dz² is −0.01, with z along the axis of Vzz. These counts move charge from anions to cations, so they compare only between sites with like neighbours, and to about 0.03 electron. A positive imbalance makes Vzz more positive, but uneven p orbitals, which aren't counted, often outweigh it."]}, "run_times": {"this_property": ["r²SCAN+rVV10 single point with electric field gradients (18 atoms, 100 k-points): 43 s on 4 vCPUs (Intel Xeon).", "r²SCAN+rVV10 single point (18 atoms, 100 k-points): 45 s on 4 vCPUs (Intel Xeon).", "Together these used 5.9 vCPU-minutes."]}}